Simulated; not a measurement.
{"fragment": "Ir(EtCp)(chd)", "formula": "IrC13H17", "abbreviations": {"EtCp": "ethylcyclopentadienyl, C7H9", "chd": "1,3-cyclohexadiene, C6H8"}, "face": "Ir(100)", "about": "Part of a network of reactions for the thermal atomic layer deposition of Ir on itself. The slab was cut from the crystal at rev-vdW-DF2's lattice (a = 3.859 Å), and is 7.7 Å thick, with its lowest 60% of atoms held. In rev-vdW-DF2 its surface energy is 22% above that of the lowest face that was tried, (111). In rev-vdW-DF2's tests of this slab with Cl, CO and an adatom, a finer k-mesh than the energies' moved an energy of adsorption by up to 0.009 eV (0.5%), a wider cell (where the site was the same) by 0.02 eV (0.9%), and more held layers by 0.06 eV (3.3%), where the percentages are of those energies' mean size. This face is as it was cut. A real clean Ir(100) takes on a denser, nearly hexagonal top layer, which many adsorbates undo, and which wasn't calculated.", "method": "Plane-wave PAW DFT. rev-vdW-DF2 made the structures and vibrations, from starts that learned potentials proposed, and r²SCAN+rVV10, optB88-vdW and RPBE are single points on those structures. optB88-vdW is close kin to rev-vdW-DF2, so their agreement shows little, and RPBE has no dispersion, so it binds large fragments too weakly. A star marks what is adsorbed. Each fragment is alone in its cell on a clean face, where a film that grows is crowded and rough. Energies are electronic, with no zero-point energy unless they say so. The slab is Ir125, with its lowest 75 atoms held, in a cell of 1.86 nm² by 30 Å, with a dipole correction. Its k-mesh is 2×2 shifted for structures and 3×3 shifted for energies, which are extrapolated from a Gaussian smearing of 0.2 eV. Each energy had a search for lower electronic states. rev-vdW-DF2's also tested for a magnet, and the other methods have spin only where it found one. Free molecules and solids were relaxed in rev-vdW-DF2 too, in cells and meshes of their own, and each method has one cutoff for them and the slab. Atoms count as bonded within 1.22 times the sum of their covalent radii plus 0.1 Å, and hollows of different stacking aren't told apart. Wavenumbers are with the slab held still, so by the reduced mass the stretch of a bond to one of its atoms is too low, by up to about half where that atom is much the lighter.", "search": "The learned potential PET-MAD relaxed 112 starts, which were made by bringing the free molecule down onto the face, so a form that lies behind a barrier isn't among them. It then tried 96 changes to the lowest. Another learned potential relaxed 144 more starts. DFT relaxed 4 of the proposed structures. Its metal stayed off the slab. ", "known_errors": ["Against 9 binding energies of H, O and small molecules on Ru, Rh and Ir, derived from measurements, the mean absolute error was 0.33 eV (29% of the mean size) in rev-vdW-DF2, 0.49 (43%) in r²SCAN+rVV10, 0.33 (29%) in optB88-vdW and 0.29 (25%) in RPBE. In rev-vdW-DF2, all of them were too strong. RPBE's error is mostly that of NH₃ and two alkanes, which it binds too weakly or not at all. In rev-vdW-DF2, 7 differences between them of over 0.2 eV (0.61 on average) were 25% off, and 100% had the right sign. So rev-vdW-DF2 missed our pass mark (0.2 eV and 25%, with differences under 50% off and 85% right in sign). Trends between faces are barely tested. No measured case had a halogen, a precursor or a large ligand, or was on Mo or a compound.", "In all 26 whole reactions that were checked against tabulated enthalpies (of metal halides, carbonyls and RuO₄), all four methods put the way from the gaseous precursor to the film too far uphill, by a mean 1.6 to 1.9 eV a molecule (47% to 57% of the mean size). Their spread doesn't show this error, and how it's shared among the steps is unknown.", "A random 75 early fragments were searched again, about three times as hard and from another seed. In rev-vdW-DF2 that found a state over 0.1 eV lower (3% of a mean formation energy) in 6 of them, by at most 0.8 eV. The larger ones among them had had about 50 to 65 starts on PET-MAD, where later ones have 112."], "first_starts_that_became_something_else_on_PET-MAD": {"Ir(cyclo[CCHCH2CH2CHCH])(EtCp)* + H*": 1}, "adsorption_energy_eV": {"reaction": "Ir(EtCp)(chd)(g) → Ir(EtCp)(chd)*", "rev-vdW-DF2": -1.62, "r²SCAN+rVV10": -1.98, "optB88-vdW": -1.7, "RPBE": 0.07, "range": "2.05 eV, 153% of their mean size (0.36 eV without RPBE)", "signs": "differ, but only by RPBE's"}, "formation_energy_eV": {"reaction": "Ir(solid) + 13 CH4(g) → Ir(EtCp)(chd)* + 17.5 H2(g)", "rev-vdW-DF2": 12.57, "r²SCAN+rVV10": 13.92, "optB88-vdW": 12.5, "RPBE": 15.94, "range": "3.44 eV, 25% of their mean size (1.42 eV without RPBE)", "signs": "agree"}, "desorption": {"about": "Whole, by detailed balance with an ideal gas, assuming that every collision sticks with no barrier, on 15 sites a nm². It may react sooner. The adsorbate's atoms vibrate harmonically on a rigid slab, with imaginary modes and those under 50 cm⁻¹ raised to that, which understates the entropy of what is loosely bound.", "°C": [200, 300, 400], "rev-vdW-DF2_zero_point_change_on_adsorbing_eV": -0.04, "free_energy_of_adsorption_at_10_Pa_eV": {"rev-vdW-DF2": [-0.26, 0.02, 0.3], "r²SCAN+rVV10": [-0.61, -0.33, -0.05], "optB88-vdW": [-0.33, -0.05, 0.23]}, "log10_rate_constant_per_s": {"rev-vdW-DF2": [0.9, 3.8, 5.8], "r²SCAN+rVV10": [-2.9, 0.7, 3.2], "optB88-vdW": [0.1, 3.1, 5.2], "range": [3.8, 3.1, 2.6]}, "unbound_at_this_structure_or_too_weakly_bound_for_a_rate_in": ["RPBE"]}, "in_rev-vdW-DF2": {"bonded": "C to 1 Ir (×2)", "bonds_to_the_slab_Å": {"C12–Ir(s)": [2.26], "C14–Ir(s)": [2.23]}, "own_bonds_Å": {"C2–C6": 1.52, "Ir1–C9": 2.21, "C6–C9": 1.5, "Ir1–C10": 2.22, "C9–C10": 1.44, "Ir1–C12": 2.46, "C10–C12": 1.47, "Ir1–C14": 2.45, "C12–C14": 1.49, "Ir1–C16": 2.23, "C9–C16": 1.44, "C14–C16": 1.47, "Ir1–C18": 2.13, "Ir1–C20": 2.13, "C18–C20": 1.44, "Ir1–C22": 2.14, "C20–C22": 1.44, "C22–C24": 1.52, "C24–C27": 1.54, "Ir1–C30": 2.13, "C18–C30": 1.44, "C27–C30": 1.52}, "bader_charge_e": 0.27, "bader_charges_e": {"Ir1": 0.48, "C2": 0.02, "C6": 0.06, "C9": -0.07, "C10": -0.13, "C12": -0.14, "C14": -0.14, "C16": -0.14, "C18": -0.1, "C20": -0.1, "C22": -0.06, "C24": 0.06, "C27": 0.06, "C30": -0.06}, "work_function_eV": {"clean": 5.81, "with_it": 4.42}, "d_band_centre_of_the_bonded_atoms_when_clean_eV": -2.03, "largest_move_of_a_slab_atom_Å": 0.05, "wavenumbers_cm-1": "21 27 37 45 59 71 73 95 128 141 153 176 226 246 264 304 318 368 390 403 420 438 509 516 529 575 595 607 720 746 761 784 818 834 837 845 847 850 867 885 887 924 935 966 976 995 997 1007 1013 1044 1046 1059 1095 1123 1145 1166 1185 1225 1236 1240 1246 1271 1280 1299 1315 1338 1360 1381 1393 1400 1404 1426 1434 1441 1445 1451 2845 2913 2926 2931 2949 2963 2974 2983 2991 2998 3017 3041 3043 3083 3095 3122 3130", "poses_and_their_eV_above_it_on_the_structures_mesh": [["C to 1 Ir (×2)", 0.0], ["C to 1 Ir (×3)", 0.01], ["C to 1 Ir (×4)", 0.02]], "structure_Å": "Ir1 0.00 0.00 4.49; C2 3.70 1.14 3.79; H3 3.68 1.87 2.96; H4 3.16 1.58 4.64; H5 4.75 1.00 4.08; C6 3.08 -0.19 3.36; H7 3.20 -0.95 4.15; H8 3.63 -0.57 2.48; C9 1.63 -0.10 2.99; C10 0.74 -1.22 2.80; H11 1.03 -2.27 2.93; C12 -0.53 -0.78 2.22; H13 -1.47 -1.29 2.46; C14 -0.47 0.71 2.19; H15 -1.37 1.30 2.46; C16 0.85 1.08 2.74; H17 1.20 2.10 2.84; C18 -1.10 -0.67 6.19; H19 -2.02 -1.24 6.07; C20 -1.08 0.77 6.16; H21 -1.99 1.35 6.01; C22 0.24 1.33 6.14; H23 0.31 2.40 5.90; C24 1.31 0.81 7.09; H25 2.29 1.20 6.79; H26 1.11 1.21 8.10; C27 1.31 -0.73 7.09; H28 2.28 -1.12 6.75; H29 1.16 -1.13 8.11; C30 0.22 -1.27 6.19; H31 0.26 -2.34 5.99; Ir(s) -0.55 -1.41 0.05; Ir(s) -0.54 1.32 0.05"}, "run_times": ["a search for a fragment's poses with the learned potential PET-MAD (156 atoms): 2,145 s on 16 vCPUs (AMD EPYC).", "relaxations with a learned potential, and not DFT (156 atoms): 62 s on one shared H100.", "rev-vdW-DF2 relaxation of a slab, 6 runs (125 to 156 atoms): 186 to 3,886 s each on 16 vCPUs (AMD EPYC, Intel Xeon).", "a run of the DFT code that needed more memory, 3 runs (125 to 156 atoms): 231 to 758 s each on 16 vCPUs (AMD EPYC, Intel Xeon).", "rev-vdW-DF2 single point on a slab, with a search for lower electronic states, 3 runs (125 to 156 atoms): 461 to 959 s each on 32 vCPUs (AMD EPYC).", "r²SCAN+rVV10 single point on a slab, with a search for lower electronic states, 2 runs (125 to 156 atoms): 1,051 to 1,202 s each on 16 vCPUs (Intel Xeon).", "optB88-vdW single point on a slab, with a search for lower electronic states, 2 runs (125 to 156 atoms): 207 to 213 s each on 16 vCPUs (AMD EPYC).", "RPBE single point on a slab, with a search for lower electronic states, 2 runs (125 to 156 atoms): 152 to 246 s each on 16 vCPUs (AMD EPYC, Intel Xeon).", "rev-vdW-DF2 single point on a slab, with a search for lower electronic states (125 atoms): 294 s on 16 vCPUs (Intel Xeon).", "rev-vdW-DF2 force constants of an adsorbate by finite differences in the DFT code, 6 runs (156 atoms): 1,509 to 5,347 s each on 16 vCPUs (AMD EPYC, Intel Xeon)."]}